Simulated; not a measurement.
{"formula": "ZrNi3", "space_group": "R-3m", "property": "orbital make-up of the electronic states", "method": {"name": "r²SCAN, with Löwdin's projections of the states", "program": "our DFT code", "known_error": "In our tests on 61 crystals, our DFT code and VASP agreed within 0.05 eV on a centre and 1 point on a share nine times in ten, but another choice of orbitals often changes a share by 10 to 60% of itself, and typically moves a centre by 0.1 eV, or by 0.3 for an early metal's d and 0.7 for a metal's p."}, "notes": ["Our DFT code projects the states on free atoms' orbitals, made orthogonal by Löwdin's method, and our own script averages over energy, so counts and shares are approximate.", "A shell's centre is the mean energy of the middle 80% of its filled states, over all its element's atoms, and its marks are the means around their 10% and 90% points. Its count includes its share of the bonds, so a formally empty shell has one too.", "Energies are from the Fermi level, and states are counted down to −12 eV, or −17 for Zr 4d. A shell may have gaps between its marks, so its centre is a mean and needn't be a level. Weight in a distant band can pull a mark far out, and the centre too.", "Densities of states are of both spins, and are converged to about 5%, except beside narrow peaks and in dips. Those at the Fermi level are averaged over about 0.1 eV, so beside a steep edge they take in its tail.", "The rest of the states lies in shells that aren't named, such as most elements' outer s, or in no orbital, as between the atoms. Most metals' empty p shells aren't projected on, so their neighbours' counts and shares take in part of that weight."], "structure": {"cell": {"a": 5.267, "c": 19.2}, "sites": [["Zr", "3a", 0, 0, 0], ["Zr", "6c", 0, 0, 0.2183], ["Ni", "9e", 0.5, 0, 0], ["Ni", "18h", 0.1541, 0.8459, 0.5568]], "relaxed_in": "r²SCAN", "starting_structure": "a calculated one from the Alexandria database"}, "values": {"filled_shells": {"Zr 4d": {"electrons_per_atom": 3.2, "centre_eV": -3.23, "lower_mark_eV": -4.9, "upper_mark_eV": -1.3}, "Ni 3d": {"electrons_per_atom": 8.9, "centre_eV": -2.28, "lower_mark_eV": -3.8, "upper_mark_eV": -1.1}}, "states_at_the_fermi_level_per_eV_per_atom": 0.29, "mean_states_per_eV_per_atom_in_ranges_from_the_fermi_level": {"−1.5 to 0 eV": 1.16, "−0.3 to 0 eV": 0.12, "0 to 0.3 eV": 0.34, "0 to 1.5 eV": 0.82}, "shares_at_the_fermi_level_percent": {"Ni 3d": 62, "Zr 4d": 14, "the rest": 23}, "states_at_the_fermi_level_per_eV_per_atom_of_its_element": {"Zr 4d": 0.17, "Ni 3d": 0.24}}, "ground_state": {"method": "r²SCAN", "program": "our DFT code", "energy_above_hull_meV_per_atom": 0, "magnetic_order": "none"}, "notes_on_the_results": {"notes": ["Within 1.5 eV of the Fermi level the density of states, per eV and atom and averaged over about 0.1 eV, is highest (2.81) at −1.40 eV. Within 1.5 eV of the Fermi level it is lowest (0.080) at −0.20 eV."]}, "run_times": {"this_property": ["Our DFT code, r²SCAN single point with density of states (12 atoms, 8×8×8 k-mesh, 15×15×15 k-mesh for the density of states): 44 s on 16 vCPUs (Intel Xeon)."]}}